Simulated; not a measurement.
{"film": "amorphous In–Ga–Zn oxide (In:Ga:Zn = 10:1:1)", "defect": "one added H", "method": "Plane-wave PAW DFT in VASP 6.6.1, with the potentials In_d, Ga_d_GW, Zn, O and H, at 450 eV, in a periodic amorphous cell of about 72 metal atoms, made self-consistent at the one k-point (¼, ¼, ¼). Each run begins with a rough one in PBEsol, which in a charged cell gives a BRMIX warning, as it starts from neutral atoms. Every run is a single point at a structure that r²SCAN relaxed in our DFT code, in a cell that a learned potential had quenched. A defect's structure is a minimum from a search about one site. It needn't be the lowest there, nor its charge the stable one. The cell has one defect for about 100 O, and a uniform background cancels any charge. Its O are matched to the perfect film's by the least movement, which also names any vacant site, and a distance from the defect is from the nearest of that site and its H. r²SCAN and LAK are meta-GGAs, and HSE06 is a screened hybrid. A shift is a core electron's binding energy, as XPS sees it, less its element's mean in the perfect cell. An initial-state shift has no hole, and is that of the depth of r²SCAN's 1s level, for the metals too. A shift with the hole comes from the cost in total energy of taking an electron from one atom's O 1s, In 3d, Ga 2p or Zn 2p shell and out of the cell, while the valence electrons relax, without spin, and the atoms and the other core electrons are held. That cost less the 1s level's depth is set against its mean over eight O, or two atoms of that metal, drawn at random from the perfect cell, and the difference is added to the initial-state shift. A defect's cell is aligned with the perfect one on the levels of the half of the atoms that lie furthest from the defect. The atoms described are any hydroxyl's O, the nearest metal to any H on metal and, where electrons are trapped, the nearby metal or pair of metals whose spheres gain most s electrons in r²SCAN. Beside an H, those must also match the metals that hold the electrons in our DFT code. If that leaves no O or no metal, the most changed one is added, which is that within 4 Å whose 1s level the defect moves most, up or down. In, Ga and Zn count as bonded to O within 2.65, 2.35 and 2.5 Å, and to H within 2.45, 2.2 and 2.25, and H to O within 1.3.", "film's_making": "The film is modelled by 7 cubic, periodic and stoichiometric cells of 177 atoms, with no surface and no hydrogen of their own. A learned potential cooled each from a melt, at 30 K/ps from 1,900 to 700 K, at no pressure. Most compositions were cooled more slowly, but those like this one then tend to crystallise. 1 more of this film's cells was dropped for beginning to crystallise. r²SCAN relaxed the cells to zero pressure, though a cube keeps a shear stress of about 1 GPa, and aged them: it put a vacancy (neutral, and +2) or a proton at each O, or a hydride beside each metal atom, relaxed, undid that and relaxed again, and kept any form that was over 0.04 eV lower with no O–O or metal–metal bond. A wider search can still find lower ones. A sputtered or ALD film isn't made so, and its structure may differ.", "known_errors": "An initial-state shift can have the wrong sign beside a defect: in our first 450 or so defects, r²SCAN's hole added 0.4 to 1.0 eV at a hydroxyl, and took 0.3 to 1.0 eV from a metal with trapped electrons, 0.2 ± 0.1 from a hydride's metal and 0.1 ± 0.2 from an O beside a vacancy. Beside a charged defect that was alone, with no free carriers, the shifts would be roughly 0.2 eV higher for each positive charge and lower for each negative one, which can be 100% of them, and that isn't added. The few drawn atoms leave the zero of the shifts with a hole unsure by about 0.04 eV, or 8% of a shift of 0.5 eV. In five defects' cells, a cutoff of 600 eV or four k-points moved r²SCAN's shifts by at most 0.01 eV, or 2% of their mean size. Between gases, such shifts were within about 5% of those of PySCF with all electrons, though each metal had only two or three gases. No larger cell was tried, and no second code has repeated a film.", "lab_check": "Against hydroxyls' measured O 1s shifts in eight crystalline hydroxides and oxyhydroxides, r²SCAN's were 14% (0.16 eV) off on average, mostly too small, which passes our bar of 25%. LAK's and HSE06's were 12% off. In amorphous InGaZnO₄, ZnGa₂O₄ and ZnAl₂O₄, seven separations of O 1s from a metal's line, less the same in that metal's own oxide, were 92% (0.23 eV) off in r²SCAN, which misses that bar, though the sources themselves scatter by 0.1 to 0.3 eV. The shifts of metal–metal bonds in GaSe and InSe had the right sign and were 33% too small, but are too few for a test. No shift at a vacancy or a hydride was checked.", "series": "XPS shifts: added H atoms in amorphous In–Ga–Zn oxide (In:Ga:Zn = 10:1:1)", "cell": {"name": "cell 6, site 133", "atoms_with_no_defect": "In60 Ga6 Zn6 O105", "side_Å": 13.31, "film's_density_g/cm³": 6.57}, "charge": "+1", "hydrogen_is": "a hydroxyl", "atoms_within_4_Å_of_the_defect_or_described_below,_by_their_numbers_in_this_cell,_xyz_in_Å": "H 177: 0.00 0.00 0.00; O 112: -0.69 0.03 -0.70; O 175: 1.61 0.74 0.19; In 11: 0.95 1.13 -1.88; In 2: -2.07 -1.58 -0.42; O 74: -1.19 1.82 1.59; In 7: -1.99 1.83 -0.31; In 57: 0.78 2.40 1.30; O 116: 1.63 -2.22 0.87; O 129: 0.15 2.86 -0.80; O 151: 1.30 -0.97 -2.62; In 18: 1.41 -2.56 -1.16; O 110: -0.63 -2.78 -1.78; O 133: -2.53 -1.10 1.94; O 130: -3.45 0.23 -0.25; In 45: 3.56 1.08 0.68; In 8: -2.05 0.73 3.12; O 81: -1.85 -3.39 0.61", "about_this_form": ["A wider search in r²SCAN has since found a lower form at this site and charge."], "atoms": [{"line": "O 1s of atom 112", "is": "a hydroxyl's O", "neighbours_(and_how_many_O_each_metal_has)": "In at 2.14 Å (6 O), In at 2.25 Å (6 O), In at 2.30 Å (6 O); H at 0.989 Å", "from_the_defect_Å": 0.99, "in_the_perfect_film": "In at 2.12 Å (6 O), In at 2.15 Å (6 O), In at 2.15 Å (6 O), In at 2.49 Å (6 O)", "moved_from_there_Å": 0.91, "initial-state_shift_in_r²SCAN_eV": 1.18, "of_which_the_change_from_the_perfect_film_eV": 1.21, "shift_with_the_hole_eV": {"r²SCAN": 1.9, "LAK": 2.03, "HSE06": 1.92}}, {"line": "In 3d of atom 11", "is": "the most changed metal within 4 Å", "neighbours": "O at 2.09, 2.17, 2.19, 2.21, 2.25 and 2.30 Å; nearest metal In at 3.12 Å", "from_the_defect_Å": 2.39, "in_the_perfect_film": "O at 2.13, 2.15, 2.16, 2.20, 2.21 and 2.23 Å; nearest metal In at 3.20 Å", "moved_from_there_Å": 0.08, "initial-state_shift_in_r²SCAN_eV": 0.22, "of_which_the_change_from_the_perfect_film_eV": 0.59, "shift_with_the_hole_eV": {"r²SCAN": 0.25, "LAK": 0.25, "HSE06": 0.26}}], "other_atoms_within_4_Å": {"columns": "the atom (and its neighbours), its distance from the defect in Å, its initial-state shift in r²SCAN, and the change in that from the perfect film, in eV", "rows": ["O 175 (In3) 1.79 -0.23 0.17", "In 2 (6 O) 2.64 0.34 -0.06", "O 74 (In3) 2.69 -0.21 0.07", "In 7 (6 O) 2.72 0.02 0.14", "In 57 (6 O) 2.84 -0.23 0.01", "O 116 (In3) 2.89 0.34 0.14", "O 129 (In3Ga) 2.98 0.55 0.18", "O 151 (In4) 3.08 0.34 0.13", "In 18 (5 O) 3.15 0.46 0.12", "O 110 (In4) 3.36 -0.03 0.16", "O 133 (In4) 3.38 0.04 0.02", "O 130 (In4) 3.47 0.08 -0.02", "In 45 (4 O) 3.79 0.50 0.08", "In 8 (6 O) 3.81 -0.36 -0.02", "O 81 (In3, was In4) 3.91 0.05 -0.08"]}, "initial-state_shifts_in_r²SCAN_of_the_cell's_104_O_other_than_a_hydroxyl's": {"mean_change_from_the_perfect_film_of_the_9_within_4_Å_eV": 0.08, "greatest_eV": {"here": 0.94, "at_the_same_sites_in_the_perfect_film": 0.9}, "number_over_+0.8_eV": {"here": 1, "at_the_same_sites_in_the_perfect_film": 1}}, "rough_addition_to_the_shifts_beside_the_defect_if_it_were_alone,_with_no_background_or_free_carriers,_as_a_point_charge_in_the_film's_calculated_static_permittivity_eV": 0.17, "mean_seconds_for_one_hole_on_16_vCPUs,_with_the_last_two_starting_from_r²SCAN's_orbitals": {"the start in PBEsol": 238, "r²SCAN": 329, "LAK": 425, "HSE06": 2268}, "run_times": ["r²SCAN ground state, with core levels and field gradients, in VASP, 2 runs (177 to 178 atoms): 445 to 793 s each on 16 vCPUs (AMD EPYC).", "single points with a core hole in r²SCAN, then LAK, then HSE06, in VASP, 2 runs (178 atoms): 2,696 to 3,827 s each on 16 vCPUs (AMD EPYC, Intel Xeon).", "LAK ground state, with core levels and field gradients, in VASP (178 atoms): 1,143 s on 16 vCPUs (AMD EPYC).", "HSE06 ground state, with core levels and field gradients, in VASP (178 atoms): 2,276 s on 16 vCPUs (AMD EPYC)."]}